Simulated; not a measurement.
{"formula": "V2O4(SO4)", "space_group": "Pnma", "property": "phonon spectrum", "method": {"name": "harmonic phonons by finite displacements in r²SCAN+rVV10", "program": "Our DFT code for the forces and phonopy 4.13 for the interpolation, with our own scripts for the force constants and sums", "known_error": "In our tests of r²SCAN, 11 of 136 crystals with a measured structure had an imaginary mode, and in 7 crystals whose lowest mode was at 20i to 73i cm⁻¹, VASP's lay within 9 cm⁻¹ of it."}, "notes": ["The force constants are from frozen waves at 8 distinct wavevectors, on a superlattice that is at least 10 Å across.", "The LO–TO splitting is from Born charges and ε∞ found by perturbation theory in our DFT code with r²SCAN.", "The zone's boundary is listed only where a wave doubles the cell.", "The dispersion's lines are in the reciprocal axes of the conventional cell, and run from Γ up to the wave that doubles the primitive cell. A point with * is interpolated, which is least sure for the lowest branches, and can make a real mode imaginary. At ζ = 0 the longitudinal modes have their shift for that direction. Only the lowest and the highest modes are listed, and … stands for the rest.", "A negative frequency is an imaginary one.", "Wavevectors q are in the reciprocal axes of the conventional cell.", "The remaining notes are on the crystal's structure and ground state.", "The gap in r²SCAN+rVV10 is typically 20 to 30% too narrow, by our tests."], "caution": "Some of these results are doubtful; see the notes after them.", "values": {"has_imaginary_modes": true, "most_imaginary_frequency_cm-1": -83, "most_imaginary_at": "Γ", "highest_frequency_cm-1": 1387, "optical_frequencies_at_gamma_cm-1": [-83, -76, 27, 43, 47, 47, 57, 61, 65, 69, 72, 89, 91, 97, 98, 111, 114, 118, 122, 127, 135, 137, 138, 138, 159, 168, 173, 180, 190, 197, 203, 204, 216, 224, 224, 224, 227, 234, 234, 242, 246, 251, 254, 254, 255, 266, 287, 298, 300, 300, 311, 324, 328, 328, 329, 329, 329, 339, 342, 343, 346, 349, 353, 388, 395, 398, 398, 405, 409, 425, 428, 436, 446, 458, 463, 463, 473, 475, 487, 494, 502, 504, 504, 519, 519, 529, 529, 530, 534, 598, 607, 614, 617, 635, 636, 641, 644, 656, 663, 665, 665, 720, 721, 772, 800, 833, 913, 939, 955, 956, 956, 957, 959, 962, 971, 1014, 1014, 1015, 1022, 1022, 1025, 1160, 1161, 1163, 1163, 1361, 1361, 1384, 1387], "frequencies_at_zone_boundary_cm-1": {"q = (0, 1/2, 0)": [-80, -80, 9, 9, 37, 37, 48, 48, 57, 57, 59, 59, 81, 81, 85, 85, 92, 92, 110, 110, 114, 114, 131, 131, 140, 140, 146, 146, 171, 171, 190, 190, 200, 200, 205, 205, 218, 218, 226, 226, 240, 240, 251, 251, 252, 252, 262, 262, 269, 269, 301, 301, 308, 308, 326, 326, 328, 328, 339, 339, 343, 343, 346, 346, 354, 354, 391, 391, 397, 397, 408, 408, 426, 426, 451, 451, 451, 451, 464, 464, 490, 490, 493, 493, 515, 515, 521, 521, 529, 529, 534, 534, 601, 601, 617, 617, 636, 636, 641, 641, 660, 660, 672, 672, 721, 721, 814, 814, 928, 928, 956, 956, 956, 956, 960, 960, 972, 972, 1015, 1015, 1022, 1022, 1023, 1023, 1160, 1160, 1163, 1163, 1361, 1361, 1385, 1385], "q = (1/2, 0, 0)": [-49, -49, 27, 27, 53, 53, 62, 62, 69, 69, 80, 80, 88, 88, 94, 94, 109, 109, 110, 110, 110, 110, 139, 139, 141, 141, 160, 160, 167, 167, 188, 188, 210, 210, 214, 214, 222, 222, 235, 235, 236, 236, 254, 254, 257, 257, 270, 270, 271, 271, 296, 296, 301, 301, 302, 302, 316, 316, 318, 318, 339, 339, 345, 345, 382, 382, 385, 385, 408, 408, 410, 410, 417, 417, 442, 442, 445, 445, 460, 460, 486, 486, 486, 486, 504, 504, 521, 521, 530, 530, 534, 534, 636, 636, 644, 644, 657, 657, 667, 667, 700, 700, 718, 718, 772, 772, 817, 817, 866, 866, 928, 928, 957, 957, 962, 962, 982, 982, 1002, 1002, 1014, 1014, 1014, 1014, 1167, 1167, 1176, 1176, 1371, 1371, 1372, 1372], "q = (1/2, 1/2, 0)": [-26, -26, -26, -26, 43, 43, 43, 43, 75, 75, 75, 75, 93, 93, 93, 93, 110, 110, 110, 110, 130, 130, 130, 130, 149, 149, 149, 149, 180, 180, 180, 180, 209, 209, 209, 209, 226, 226, 226, 226, 245, 245, 245, 245, 263, 263, 263, 263, 289, 289, 289, 289, 300, 300, 300, 300, 316, 316, 316, 316, 342, 342, 342, 342, 383, 383, 383, 383, 409, 409, 409, 409, 427, 427, 427, 427, 455, 455, 455, 455, 486, 486, 486, 486, 513, 513, 513, 513, 531, 531, 531, 531, 639, 639, 639, 639, 662, 662, 662, 662, 708, 708, 708, 708, 791, 791, 791, 791, 897, 897, 897, 897, 962, 962, 962, 962, 994, 994, 994, 994, 1014, 1014, 1014, 1014, 1171, 1171, 1171, 1171, 1371, 1371, 1371, 1371], "q = (1/2, 0, 1/2)": [-19, -19, 38, 38, 60, 60, 64, 64, 70, 70, 73, 73, 96, 96, 99, 99, 104, 104, 112, 112, 127, 127, 141, 141, 157, 157, 159, 159, 170, 170, 180, 180, 183, 183, 210, 210, 225, 225, 234, 234, 235, 235, 244, 244, 263, 263, 267, 267, 282, 282, 294, 294, 304, 304, 304, 304, 313, 313, 313, 313, 339, 339, 341, 341, 381, 381, 389, 389, 405, 405, 409, 409, 418, 418, 431, 431, 448, 448, 461, 461, 487, 487, 502, 502, 506, 506, 508, 508, 530, 530, 533, 533, 637, 637, 641, 641, 658, 658, 665, 665, 703, 703, 715, 715, 778, 778, 819, 819, 860, 860, 928, 928, 953, 953, 959, 959, 982, 982, 1002, 1002, 1012, 1012, 1015, 1015, 1166, 1166, 1174, 1174, 1372, 1372, 1373, 1373], "q = (0, 0, 1/2)": [-14, -14, 43, 43, 53, 53, 62, 62, 66, 66, 75, 75, 82, 82, 89, 89, 101, 101, 102, 102, 130, 130, 137, 137, 144, 144, 156, 156, 161, 161, 182, 182, 194, 194, 200, 200, 223, 223, 223, 223, 236, 236, 248, 248, 264, 264, 272, 272, 281, 281, 294, 294, 297, 297, 308, 308, 325, 325, 331, 331, 334, 334, 375, 375, 376, 376, 379, 379, 402, 402, 405, 405, 426, 426, 452, 452, 454, 454, 465, 465, 482, 482, 502, 502, 512, 512, 516, 516, 528, 528, 536, 536, 606, 606, 611, 611, 636, 636, 642, 642, 659, 659, 663, 663, 722, 722, 788, 788, 928, 928, 952, 952, 957, 957, 961, 961, 996, 996, 998, 998, 1018, 1018, 1025, 1025, 1161, 1161, 1162, 1162, 1375, 1375, 1382, 1382], "q = (1/2, 1/2, 1/2)": [33, 33, 33, 33, 41, 41, 41, 41, 75, 75, 75, 75, 96, 96, 96, 96, 116, 116, 116, 116, 134, 134, 134, 134, 158, 158, 158, 158, 172, 172, 172, 172, 199, 199, 199, 199, 226, 226, 226, 226, 244, 244, 244, 244, 261, 261, 261, 261, 292, 292, 292, 292, 304, 304, 304, 304, 312, 312, 312, 312, 340, 340, 340, 340, 384, 384, 384, 384, 408, 408, 408, 408, 422, 422, 422, 422, 457, 457, 457, 457, 493, 493, 493, 493, 508, 508, 508, 508, 531, 531, 531, 531, 639, 639, 639, 639, 662, 662, 662, 662, 708, 708, 708, 708, 794, 794, 794, 794, 894, 894, 894, 894, 959, 959, 959, 959, 994, 994, 994, 994, 1014, 1014, 1014, 1014, 1170, 1170, 1170, 1170, 1372, 1372, 1372, 1372], "q = (0, 1/2, 1/2)": [41, 41, 50, 50, 54, 54, 58, 58, 62, 62, 75, 75, 81, 81, 83, 83, 90, 90, 103, 103, 130, 130, 141, 141, 146, 146, 151, 151, 173, 173, 174, 174, 187, 187, 209, 209, 220, 220, 224, 224, 236, 236, 243, 243, 266, 266, 267, 267, 293, 293, 296, 296, 297, 297, 298, 298, 325, 325, 336, 336, 351, 351, 352, 352, 375, 375, 379, 379, 400, 400, 407, 407, 425, 425, 444, 444, 462, 462, 465, 465, 483, 483, 505, 505, 508, 508, 519, 519, 530, 530, 535, 535, 606, 606, 610, 610, 636, 636, 641, 641, 660, 660, 665, 665, 722, 722, 782, 782, 943, 943, 944, 944, 957, 957, 959, 959, 996, 996, 998, 998, 1018, 1018, 1025, 1025, 1161, 1161, 1162, 1162, 1378, 1378, 1378, 1378]}, "dispersion_cm-1": {"(ζ, 0, 0)": {"ζ = 0": [-83, -76, 0, 0, 0, 27, 43, 47, 47, 57, 61, 65, 69, 73, 89, 91, 97, "…", 1163, 1180, 1361, 1361, 1384, 1387], "ζ = 1/4*": [-80, -61, -21, 32, 33, 39, 55, 56, 62, 63, 65, 71, 72, 85, 92, "…", 1179, 1363, 1364, 1380, 1382], "ζ = 1/2": [-49, -49, 27, 27, 53, 53, 62, 62, 69, 69, 80, 80, 88, 88, 94, 94, 109, 109, 110, 110, 110, 110, 139, 139, 141, 141, 160, 160, 167, 167, "…", 1014, 1014, 1167, 1167, 1176, 1176, 1371, 1371, 1372, 1372]}, "(0, ζ, 0)": {"ζ = 0": [-83, -76, 0, 0, 0, 27, 43, 47, 47, 57, 61, 65, 69, 72, 89, 91, 97, "…", 1163, 1163, 1361, 1361, 1384, 1387], "ζ = 1/4*": [-82, -78, -5, 20, 22, 27, 49, 50, 52, 54, 57, 67, 71, 76, 88, "…", 1163, 1163, 1361, 1361, 1385, 1386], "ζ = 1/2": [-80, -80, 9, 9, 37, 37, 48, 48, 57, 57, 59, 59, 81, 81, 85, 85, 92, 92, 110, 110, 114, 114, 131, 131, 140, 140, 146, 146, 171, 171, "…", 1023, 1023, 1160, 1160, 1163, 1163, 1361, 1361, 1385, 1385]}, "(0, 0, ζ)": {"ζ = 0": [-83, 0, 0, 0, 27, 43, 47, 47, 57, 61, 65, 69, 72, 80, 89, 97, 98, "…", 1164, 1361, 1378, 1384, 1387], "ζ = 1/4*": [-38, -15, 29, 30, 33, 43, 52, 52, 64, 66, 71, 76, 77, 78, 87, "…", 1163, 1366, 1379, 1382, 1385], "ζ = 1/2": [-14, -14, 43, 43, 53, 53, 62, 62, 66, 66, 75, 75, 82, 82, 89, 89, 101, 101, 102, 102, 130, 130, 137, 137, 144, 144, 156, 156, 161, 161, "…", 1025, 1025, 1161, 1161, 1162, 1162, 1375, 1375, 1382, 1382]}}, "density_of_states": {"bin_width_cm-1": 100, "percent_of_modes": [11, 13, 15, 12, 11, 7, 8, 3, 2, 7, 4, 3, 0, 3], "percent_imaginary": 1.8}, "mean_frequency_cm-1": null, "zero_point_energy_meV_per_atom": null, "vibrational_entropy_J_per_K_mol_atoms": null, "isochoric_heat_capacity_J_per_K_mol_atoms": null}, "structure": {"cell": {"a": 5.312, "b": 12.616, "c": 8.699}, "sites": [["V", "8d", 0.1661, 0.0442, 0.1196], ["S", "4c", 0.454, 0.25, 0.003], ["O", "4c", 0.0921, 0.25, 0.3549], ["O", "4c", 0.5824, 0.25, 0.8599], ["O", "8d", 0.0687, 0.5358, 0.7322], ["O", "8d", 0.2371, 0.6564, 0.5023], ["O", "8d", 0.1753, 0.5634, 0.0186]], "relaxed_in": "r²SCAN+rVV10", "starting_structure": "a calculated one from the Alexandria database"}, "ground_state": {"method": "r²SCAN+rVV10", "program": "our DFT code", "energy_above_hull_meV_per_atom": 84, "magnetic_order": "none"}, "notes_on_the_results": {"notes": ["There are imaginary modes at 6 of the 8 wavevectors that were calculated. The lowest calculated mode is 83i cm⁻¹ at Γ. It has 97% of its kinetic energy on O. O moves furthest. So the crystal would distort at 0 K, unless zero-point motion prevents it. Heat can make such a structure stable, which harmonic phonons can't show.", "The optical frequencies at Γ are without the shift of the longitudinal modes, which takes none above the highest.", "The sums over the modes don't count as values, since they need every mode to be real. With every imaginary mode, which is 1.8% of all, taken as a real one of the same size, the sums over the zone give a mean frequency of 466 cm⁻¹, a zero-point energy of 86.7 meV per atom, and at 298 K an entropy of 19.1 and a heat capacity of 16.8 J/(K·mol of atoms). The lowest gap in the spectrum runs from 537 to 598 cm⁻¹.", "The remaining notes are on the crystal's structure and ground state.", "The crystal's relaxation moved far from the starting structure.", "The crystal's strongest bonds, judged by their lengths, formed chains before its relaxation, and now form a three-dimensional network."]}, "run_times": {"this_property": ["Our DFT code, r²SCAN+rVV10 single point, 159 runs: from 18 s (44 atoms, 48 k-points) to 2.1 min (88 atoms, 24 k-points) on 16 vCPUs, summing to 2.5 h.", "Our DFT code, r²SCAN DFPT permittivity and Born charges with their ground state (44 atoms, 40 k-points, further k-points of its own for the field's response): 1.9 min on 16 vCPUs (AMD EPYC).", "phonopy, phonon spectrum and thermal properties from given force constants (44 atoms): 27 s on 4 vCPUs (Intel Xeon).", "phonopy, phonon density of states from given force constants (44 atoms): 3 s on 4 vCPUs (Intel Xeon).", "phonopy, phonon dispersion from given force constants (44 atoms): 3 s on 4 vCPUs (Intel Xeon).", "Together these used 40 vCPU-hours."]}}